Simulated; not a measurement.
{"formula": "LiTaO3", "space_group": "R-3", "property": "Bader charges", "method": {"name": "r²SCAN, with Bader's analysis of the density", "program": "our DFT code", "known_error": "In our tests on over 100 crystals, our DFT code's and VASP's mean charges of an element differed by 0.01 e in the median, and by about 0.3 e at most, in perchlorates, where our DFT code's match a calculation with all the electrons."}, "notes": ["A Bader charge is not an oxidation state: in a salt it's usually smaller, and in an alloy it also counts how the atoms share the space.", "Our own script averages the atoms' charges, and gives any maximum of the density on a bond between two like atoms of a non-metal or metalloid to those atoms.", "The values leave out spin–orbit coupling.", "The remaining notes are on the crystal's structure and ground state.", "In a wide-gap oxide of Ti, V, Nb, Ta, Mo or W, the gap in r²SCAN is typically 0 to 15% below the measured edge of absorption, by our tests."], "structure": {"cell": {"a": 5.213, "c": 14.243}, "sites": [["Li", "6c", 0, 0, 0.1414], ["Ta", "6c", 0, 0, 0.3522], ["O", "18f", 0.0162, 0.3794, 0.9226]], "relaxed_in": "r²SCAN", "starting_structure": "a calculated one from the Open Quantum Materials Database"}, "values": {"mean_charges_e": {"Li": 0.92, "Ta": 2.96, "O": -1.29}, "mean_basin_volumes_Å3": {"Li": 3.3, "Ta": 9.2, "O": 14.4}}, "ground_state": {"method": "r²SCAN", "program": "our DFT code", "energy_above_hull_meV_per_atom": 53, "magnetic_order": "none"}, "notes_on_the_results": {"notes": ["The remaining notes are on the crystal's structure and ground state.", "The crystal lies 53 meV per atom above another structure of this formula, a measured one (COD 2101846) in space group R3c."]}, "run_times": {"this_property": ["Our DFT code, r²SCAN single point with Bader charges (10 atoms, 7×7×7 k-mesh): 12 s on 4 vCPUs (AMD EPYC)."]}}